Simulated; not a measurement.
{"formula": "Cd4ZnTe5", "space_group": "R3m", "property": "point defect", "of": {"defect": "Cd on Zn's site"}, "method": {"name": "r²SCAN+rVV10 supercell at one k-point, searched from several starting structures in PBEsol, corrected for its size, and set against HSE06's band edges", "program": "VASP 6.6.1, with our DFT code for the band edges and the permittivity, and pydefect 0.10.1 for the correction", "known_error": "This sort of defect wasn't checked systematically, but donors' levels deeper than 0.1 eV were 0.4 eV from measured ones on average, and anion vacancies' 0.6 eV; formation energies were 0.5 eV off for Schottky and Frenkel pairs, nearly all in halides, and a like calculation of neutral oxygen vacancies was 0.8 eV off."}, "notes": ["Charges from +2 to −2 were calculated, in a supercell of 70 atoms whose images lie 12.0 Å apart. There, at one mean-value k-point, away from Γ, VASP relaxed 15 defect structures with PBEsol, and then, with r²SCAN+rVV10, the best at each charge that the defect held. A relaxation stops, often at its first step in the second functional, once it is predicted to gain under 4 meV more in the first or 8 meV in the second, and that gain is counted. One that runs out of steps may have up to 50 meV left. The size correction (after Kumagai and Oba) uses a static permittivity of 10.5 to 10.7 by axis.", "An electron that might trap itself beside it wasn't sought. Only the nearest neighbours are listed, so longer bonds may be left out.", "The remaining notes are on the crystal's structure and ground state.", "Without spin–orbit coupling, a narrow gap in r²SCAN+rVV10 of a compound of Sb, Te, Hg or Tl can be too wide as well as too narrow.", "With spin–orbit coupling a gap in r²SCAN+rVV10 is usually too narrow, so it needn't be nearer the real one than the gap without."], "caution": "Some of these results are doubtful; see the notes after them.", "values": {"host_band_gap_eV": 1.57, "stable_charges": [0], "transition_levels": [], "formation_energy_with_fermi_level_at_valence_band_top_eV": {"0": -0.2}, "formation_energy_with_fermi_level_in_mid_gap_eV": -0.2, "growth_for_these_energies": {"favours_the_defect": "most", "chemical_potentials_from_elements_at_0_K_eV": {"Cd": 0.0, "Zn": -0.04}, "in_equilibrium_with": ["the phases into which the crystal would decompose, in its place", "solid CdTe from the Materials Project", "solid ZnTe from the Materials Project"]}}, "structure": {"cell": {"a": 4.543, "c": 55.94}, "sites": [["Cd", "3a", 0, 0, 0], ["Cd", "3a", 0, 0, 0.1969], ["Cd", "3a", 0, 0, 0.4015], ["Cd", "3a", 0, 0, 0.5985], ["Zn", "3a", 0, 0, 0.7997], ["Te", "3a", 0, 0, 0.1465], ["Te", "3a", 0, 0, 0.3512], ["Te", "3a", 0, 0, 0.5482], ["Te", "3a", 0, 0, 0.7526], ["Te", "3a", 0, 0, 0.9497]], "relaxed_in": "r²SCAN+rVV10", "starting_structure": "a calculated one from the Alexandria database"}, "ground_state": {"method": "r²SCAN+rVV10", "program": "our DFT code", "energy_above_hull_meV_per_atom": 14, "magnetic_order": "none"}, "notes_on_the_results": {"notes": ["Its formation energy is below zero at every Fermi level, so either the crystal takes up this defect in bulk, or a competing phase that would limit it isn't listed.", "Aligned by the mean electrostatic potential, HSE06's valence-band top lies 0.23 eV below r²SCAN+rVV10's, and its conduction-band bottom 0.21 eV above r²SCAN+rVV10's, whose gap is 1.14 eV with the supercell's settings. These values leave out spin–orbit coupling, which narrows the ground state's gap by 0.26 eV. Unless it is said below, a deep level stays put while those edges move, so its depth changes by that edge's shift.", "The defect is neutral at every Fermi level, with no level in the gap.", "At a charge of 0, it has 4 Te at 2.80 to 2.87 Å, where Zn had 4 Te at 2.64 to 2.73 Å.", "These energies put the crystal 14 meV per atom above its competing phases of other formulas, which is within the functional's error, so it is taken as level with them, which narrows the chemical potentials' range or fixes them."]}, "run_times": {"this_property": ["Our DFT code, r²SCAN single point, 2 runs (10 atoms): 5 s (25 k-points) and 25 s (128 k-points) on 4 vCPUs.", "Our DFT code, r²SCAN single point with band energies (10 atoms, 25 k-points, bands at 35 k-points): 5 s on 16 vCPUs (AMD EPYC).", "Our DFT code, r²SCAN single point with band energies, 2 runs (10 atoms): 9 s (64 k-points, bands at 4 k-points) and 12 s (25 k-points, bands at 7 k-points) on 4 vCPUs (Intel Xeon 6975P-C).", "Our DFT code, HSE06 single point with band energies (10 atoms, 49 k-points, bands at 1 k-point): 85 s on 16 vCPUs (AMD EPYC).", "Our DFT code, r²SCAN DFPT Γ-point phonons, permittivity and Born charges with their ground state (10 atoms, 100 k-points, 200-point k-mesh for the density and further k-points of its own for the field's response): 9 s on one H100 GPU.", "pydefect, finite-size charge corrections, 12 runs: 3 s each on 4 vCPUs (AMD EPYC), summing to 36 s.", "Its runs, timed or not, include those on the perfect crystal, and any on an element, but not those behind its hull of competing phases."]}}